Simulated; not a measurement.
{"film": "amorphous In–Ga–Zn oxide (In:Ga:Zn = 1:1:2)", "defect": "an oxygen vacancy", "method": "Plane-wave PAW DFT in VASP 6.6.1, with the potentials In_d, Ga_d_GW, Zn, O and H, at 450 eV, in a periodic amorphous cell of about 72 metal atoms, made self-consistent at the one k-point (¼, ¼, ¼). Each run begins with a rough one in PBEsol, which in a charged cell gives a BRMIX warning, as it starts from neutral atoms. Every run is a single point at a structure that r²SCAN relaxed in our DFT code, in a cell that a learned potential had quenched. A defect's structure is a minimum from a search about one site. It needn't be the lowest there, nor its charge the stable one. The cell has one defect for about 100 O, and a uniform background cancels any charge. Its O are matched to the perfect film's by the least movement, which also names any vacant site, and a distance from the defect is from the nearest of that site and its H. The O K edge is the absorption of X-rays by one O's 1s electron, in the dipole approximation, as the mean of three polarisations. The cell is made self-consistent, without spin, with a whole 1s electron or half of one taken from that O and from the cell, in the meta-GGA r²SCAN or LAK. With that density held, the empty levels are found at four special k-points. A line's energy is its level, plus the cost in total energy of the whole hole in the same functional, plus one constant for each method, which puts crystalline ZnO's highest peak at 537.6 eV, the median of seven published spectra, which span 1.1 eV. Lines are Gaussians, 1 eV wide at half height, and there are no vibrations or excitations of a second electron. Everything is for 528 to 548 eV. The edge is where the cross-section first reaches 0.25 Mb, the mean energy is weighted by it, and a peak is a maximum that stands out by 3% of the highest. An initial-state shift is the depth of r²SCAN's 1s level with no hole, less the mean in the perfect cell. For that, the levels of the half of the atoms that lie furthest from the defect are aligned with the perfect cell's. The O is the hydroxyl's, or at a vacancy the one within 4 Å whose level the vacancy changes most, up or down. It's compared with the O at the same site of the perfect film. A film's spectrum would be the mean over all its O. In, Ga and Zn count as bonded to O within 2.65, 2.35 and 2.5 Å, and to H within 2.45, 2.2 and 2.25, and H to O within 1.3.", "film's_making": "The film is modelled by 8 cubic, periodic and stoichiometric cells of 162 atoms, with no surface and no hydrogen of their own. A learned potential cooled each from a melt, at 30 K/ps from 1,900 to 700 K, at no pressure. Most compositions were cooled more slowly, but those like this one then tend to crystallise. r²SCAN relaxed the cells to zero pressure, though a cube keeps a shear stress of about 1 GPa, and aged them: it put a vacancy (neutral, and +2) or a proton at each O, or a hydride beside each metal atom, relaxed, undid that and relaxed again, and kept any form that was over 0.04 eV lower with no O–O or metal–metal bond. A wider search can still find lower ones. A sputtered or ALD film isn't made so, and its structure may differ.", "known_errors": "At three sites in r²SCAN with a whole hole, a 3×3×3 mesh in place of the four k-points changed the cross-section by 1% on average, and moved the edge and peaks by at most 0.1 eV, though a faint peak can come or go. No larger cell was tried, and no second code has repeated a spectrum.", "lab_check": "Six measured peaks of crystalline β-Ga₂O₃, In₂O₃ and Mg(OH)₂ were compared with our nearest ones. On the scale that we had fixed beforehand, from the highest peaks of ZnO and MgO, r²SCAN's with a whole hole were 1.0 eV off on average, or 30% of the peaks' spacing, which misses our bar of 15%. That matched different peaks of MgO, so after seeing the spectra we set the scale here on ZnO alone. On it the miss is 0.5 eV (15%) with a whole hole in either functional, which is no fresh test. Half a hole does as well on the oxides, but gives no separate first peak in the hydroxide. The heights weren't checked, and we found no measured spectrum of a film like these or of a defect.", "series": "O K edges: oxygen vacancies in amorphous In–Ga–Zn oxide (In:Ga:Zn = 1:1:2)", "cell": {"name": "cell 3, site 109", "atoms_with_no_defect": "In18 Ga18 Zn36 O90", "side_Å": 12.61, "film's_density_g/cm³": 5.67}, "charge": "0", "metals_about_the_vacant_site_in_the_perfect_film": "In2Zn2", "atoms_within_4_Å_of_the_defect_or_described_below,_by_their_numbers_in_this_cell,_xyz_in_Å": "the vacant site: 0.00 0.00 0.00; Zn 50: 1.01 -1.30 0.17; In 7: -0.22 0.78 1.51; In 16: -1.72 -0.33 -1.56; O 158: 1.71 -1.45 -1.67; O 135: -1.55 1.80 -1.52; O 157: 1.32 2.37 1.00; Zn 63: 2.29 1.80 -0.57; O 147: -3.15 -0.32 0.25; O 116: 2.58 -1.37 1.30; O 74: 0.40 -3.16 0.38; O 124: 1.57 1.74 -2.35; O 153: -1.84 2.45 1.36; O 143: -1.64 -0.09 2.95; O 127: -1.70 -2.46 -1.64; Ga 22: -0.03 2.59 -2.30; O 125: -0.49 -0.15 -3.48; Zn 65: -2.60 -1.47 1.97; Zn 61: 1.75 -0.18 -3.14; O 128: 1.03 0.97 3.36; Ga 25: -1.30 -3.53 -0.14; O 160: 3.75 0.67 -0.44; Zn 42: -3.53 1.45 0.96", "about_this_form": ["This form is a minimum in r²SCAN, but not in HSE06. Relaxing it in HSE06 in our DFT code led to another structure, with a move of 0.5 Å. All values here, HSE06's included, are at r²SCAN's structure."], "O": "atom 143", "is": "the most changed O within 4 Å", "neighbours_(and_how_many_O_each_metal_has)": "Zn at 1.95 Å (5 O), Zn at 1.96 Å (4 O), Zn at 2.07 Å (4 O), In at 2.20 Å (4 O)", "from_the_defect_Å": 3.38, "in_the_perfect_film": "Zn at 1.95 Å (5 O), Zn at 1.99 Å (4 O), In at 2.10 Å (5 O), Zn at 2.12 Å (4 O)", "moved_from_there_Å": 0.03, "initial-state_shift_in_r²SCAN_eV": 0.18, "of_which_the_change_from_the_perfect_film_eV": -0.24, "absorption_in_the_perfect_film": {"cross-section_in_Mb_at_every_0.5_eV_from_528_eV": {"r²SCAN, whole hole": "0.00 0.00 0.00 0.00 0.00 0.01 0.06 0.13 0.25 0.40 0.54 0.79 1.08 1.20 1.19 1.15 1.09 0.86 0.62 0.55 0.50 0.49 0.52 0.52 0.49 0.46 0.43 0.40 0.36 0.33 0.31 0.32 0.38 0.42 0.43 0.44 0.44 0.40 0.38 0.40 0.42", "r²SCAN, half a hole": "0.00 0.00 0.00 0.00 0.01 0.04 0.11 0.20 0.31 0.38 0.51 0.71 0.94 1.08 1.17 1.39 1.45 1.14 0.89 0.74 0.65 0.66 0.67 0.66 0.63 0.58 0.53 0.48 0.44 0.39 0.37 0.41 0.43 0.46 0.50 0.53 0.49 0.44 0.45 0.47 0.46", "LAK, whole hole": "0.00 0.00 0.00 0.00 0.00 0.02 0.06 0.13 0.26 0.42 0.59 0.86 1.11 1.18 1.15 1.12 1.03 0.78 0.56 0.51 0.47 0.46 0.49 0.50 0.46 0.44 0.42 0.38 0.34 0.32 0.30 0.31 0.36 0.40 0.41 0.43 0.44 0.40 0.38 0.40 0.42"}, "peaks_in_eV_(and_Mb)": {"r²SCAN, whole hole": "534.6 (1.20), 539.3 (0.52), 545.7 (0.44)", "r²SCAN, half a hole": "535.8 (1.48), 545.4 (0.53)", "LAK, whole hole": "534.4 (1.18), 539.3 (0.50), 545.8 (0.44)"}, "edge_eV": {"r²SCAN, whole hole": 532.0, "r²SCAN, half a hole": 531.72, "LAK, whole hole": 531.96}, "mean_energy_eV": {"r²SCAN, whole hole": 538.53, "r²SCAN, half a hole": 538.68, "LAK, whole hole": 538.46}}, "absorption_with_the_defect": {"cross-section_in_Mb_at_every_0.5_eV_from_528_eV": {"r²SCAN, whole hole": "0.00 0.00 0.00 0.00 0.00 0.02 0.07 0.16 0.25 0.38 0.53 0.76 1.09 1.29 1.31 1.21 0.94 0.63 0.51 0.53 0.58 0.59 0.51 0.44 0.42 0.41 0.43 0.42 0.37 0.33 0.32 0.37 0.43 0.46 0.51 0.52 0.48 0.43 0.41 0.41 0.41", "r²SCAN, half a hole": "0.00 0.00 0.00 0.00 0.03 0.08 0.15 0.22 0.29 0.40 0.51 0.71 0.97 1.19 1.39 1.52 1.23 0.87 0.76 0.72 0.74 0.72 0.63 0.56 0.52 0.53 0.53 0.47 0.41 0.38 0.41 0.45 0.47 0.53 0.59 0.58 0.53 0.49 0.48 0.47 0.47", "LAK, whole hole": "0.00 0.00 0.00 0.00 0.00 0.03 0.08 0.17 0.27 0.40 0.57 0.82 1.12 1.27 1.26 1.14 0.85 0.57 0.48 0.50 0.55 0.55 0.48 0.42 0.40 0.41 0.42 0.40 0.35 0.32 0.31 0.35 0.41 0.44 0.50 0.52 0.48 0.43 0.40 0.40 0.40"}, "peaks_in_eV_(and_Mb)": {"r²SCAN, whole hole": "534.8 (1.32), 538.3 (0.59), 545.3 (0.52)", "r²SCAN, half a hole": "535.4 (1.52), 545.1 (0.60)", "LAK, whole hole": "534.7 (1.28), 538.3 (0.56), 545.4 (0.52)"}, "edge_eV": {"r²SCAN, whole hole": 531.98, "r²SCAN, half a hole": 531.75, "LAK, whole hole": 531.92}, "mean_energy_eV": {"r²SCAN, whole hole": 538.65, "r²SCAN, half a hole": 538.73, "LAK, whole hole": 538.59}}, "change_from_the_perfect_film_eV": {"edge": {"r²SCAN, whole hole": -0.02, "r²SCAN, half a hole": 0.03, "LAK, whole hole": -0.04}, "mean energy": {"r²SCAN, whole hole": 0.13, "r²SCAN, half a hole": 0.05, "LAK, whole hole": 0.13}}, "run_times": ["r²SCAN ground state, with core levels and field gradients, in VASP, 2 runs (161 to 162 atoms): 491 to 726 s each on 16 vCPUs (AMD EPYC, Intel Xeon).", "r²SCAN single point with a core hole, and its absorption at that density, in VASP, 2 runs (161 to 162 atoms): 1,730 to 1,917 s each on 16 vCPUs (Intel Xeon).", "r²SCAN single point with half a core hole, and its absorption at that density, in VASP, 2 runs (161 to 162 atoms): 1,862 to 2,371 s each on 16 vCPUs (AMD EPYC).", "LAK single point with a core hole, and its absorption at that density, in VASP, 2 runs (161 to 162 atoms): 1,743 to 2,418 s each on 16 vCPUs (AMD EPYC, Intel Xeon).", "LAK ground state, with core levels and field gradients, in VASP, 2 runs (161 to 162 atoms): 582 to 1,077 s each on 16 vCPUs (AMD EPYC, Intel Xeon)."]}